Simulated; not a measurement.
{"formula": "SO2", "space_group": "Aea2", "property": "refractive index and optical absorption", "method": {"name": "r²SCAN+rVV10 by independent particles, moved to HSE06's gap, without excitons, local fields, phonons or spin–orbit coupling", "program": "dft", "known_error": "In our tests on three crystals of molecules or rare-gas atoms the refractive index was 6 to 9% too high, partly because their relaxed cells are denser than the measured ones."}, "notes": ["Local fields, which are strong in a molecule or a molecular ion, would lower the index most along its bonds, and can halve the birefringence.", "The onsets rest on HSE06's gap, which is too narrow in such crystals, and leave out excitons, which lower a real edge and so take back much of that error, or reverse it. In our two tests, that gap lay 0.3 and 0.4 eV above the measured edge of absorption.", "Coordinates of k are in the reciprocal axes of the conventional cell.", "The remaining notes are on the crystal's structure and ground state.", "In a crystal of molecules, the gap in r²SCAN+rVV10 was typically 35 to 45% narrower than by G₀W₀ in our tests."], "structure": {"cell": {"a": 5.861, "b": 5.793, "c": 5.995}, "sites": [["S", "4a", 0, 0, 0], ["O", "8b", 0.1438, 0.1538, 0.127]], "relaxed_in": "r²SCAN+rVV10", "starting_structure": "a measured one from the Crystallography Open Database"}, "values": {"refractive_index_at_long_wavelengths": 1.66, "electronic_permittivity": 2.77, "refractive_index_at_589_nm": 1.7, "refractive_index_at_589_nm_by_polarisation": {"along a": 1.73, "along b": 1.77, "along c": 1.59}, "birefringence_at_long_wavelengths": 0.163, "birefringence_at_589_nm": 0.179, "abbe_number": 29, "onset_of_direct_absorption_at_1_per_μm_eV": 4.87, "onset_above_band_gap_eV": 0.78, "onset_of_direct_absorption_at_10_per_μm_eV": 5.03, "direct_absorption_at_589_nm_per_μm": 0, "efficiency_of_an_ideal_solar_cell_0.5_μm_thick_by_direct_absorption_percent": 0.0}, "measured": ["Measured on SO2 (Aea2): refractive index 1.48 (film, at 670 nm, 85 K, two-angle laser interferometry)."], "ground_state": {"method": "r²SCAN+rVV10", "program": "dft", "energy_above_hull_meV_per_atom": 0, "magnetic_order": "none"}, "notes_on_the_results": {"notes": ["Every transition is moved up by 1.31 eV, which makes the least direct gap 4.87 eV, as in HSE06. The band gap in HSE06 is 4.09 eV, and without phonons nothing is absorbed between the two.", "The transition across r²SCAN+rVV10's least direct gap, at a point near k = (0, 0.27, 0), is weak: its Kane energy 2|p|²/m is 0.13 eV, as a mean over polarisations (0.00 along a, 0.12 along b and 0.28 along c). No transition at that point up to 3.0 eV higher has a mean Kane energy of 1 eV.", "The polarisations' onsets lie close together: their spread, from where one reaches 1 per μm to where all do, is 0.06 eV.", "Up to 12 eV, the mean ε₂, smoothed by 0.1 eV, has peaks of 3.0 at 5.3 eV, 4.9 at 6.8 eV and 3.2 at 10.6 eV.", "The remaining notes are on the crystal's structure and ground state.", "Its volume ends 8% smaller than in the measured structure from which it began. The calculation leaves out thermal and zero-point expansion."]}, "run_times": {"this_property": ["HSE06 single point with band energies (6 atoms, 108 k-points, bands at 3 k-points): 10 s on 16 vCPUs (Intel Xeon).", "r²SCAN+rVV10 single point with independent-particle optics (6 atoms, 150 k-points, 75-point k-mesh for the optics, 40 bands, k·p interpolation between the k-points): 21 s on 4 vCPUs (AMD EPYC).", "r²SCAN+rVV10 single point with independent-particle optics (6 atoms, 150 k-points, 1 k-point for the optics, 12 empty bands): 12 s on 4 vCPUs (AMD EPYC).", "Together these used 4.9 vCPU-minutes."]}}